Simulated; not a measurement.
{"formula": "NaTi2O4", "space_group": "Pnma", "property": "a calculation that gave no result", "of": {"calculation": "magnetocrystalline anisotropy", "settings": {"functional": "r2SCAN", "self-consistent": false}}, "method": {"name": "magnetocrystalline anisotropy, for the crystal as relaxed in r²SCAN+U (U = 1.4 eV on Ti)", "program": "dft"}, "notes": ["The remaining notes are on the crystal's structure and ground state.", "A real form can lie above another if it is made at high pressure or temperature. DFT can also misrank two forms, as r²SCAN puts rutile above anatase, and hcp Co above bcc.", "r²SCAN+U can choose the wrong magnetic order, or give one to a crystal that really has none.", "A U can give moments to a compound with one d electron that really has none, as it does the metal SrVO₃, and VO₂, whose ions really pair."], "caution": "The crystal's structure or ground state is in some doubt; see the notes after the results.", "structure": {"cell": {"a": 9.263, "b": 2.957, "c": 10.755}, "sites": [["Na", "4c", 0.2442, 0.25, 0.1519], ["Ti", "4c", 0.0665, 0.25, 0.3894], ["Ti", "4c", 0.0808, 0.25, 0.8953], ["O", "4c", 0.0792, 0.25, 0.5697], ["O", "4c", 0.2888, 0.25, 0.8486], ["O", "4c", 0.3878, 0.25, 0.5215], ["O", "4c", 0.4797, 0.25, 0.2806]], "relaxed_in": "r²SCAN+U (U = 1.4 eV on Ti)", "starting_structure": "a measured one from the Crystallography Open Database"}, "ground_state": {"method": "r²SCAN+U", "program": "dft", "energy_above_hull_meV_per_atom": 7, "magnetic_order": "ferromagnetic", "kind_of_order_is_decided_in_this_method": false}, "notes_on_the_results": {"notes": ["The anisotropy is not settled, since the spins' response to spin–orbit coupling could not be solved.", "The remaining notes are on the crystal's structure and ground state.", "The crystal lies 7 meV per atom above another structure of this formula, one from the Materials Project in space group P2_1/c, which starts out like this one and relaxes to a lower minimum.", "The magnetic order is undecided, since the lowest states are too close to rank with confidence.", "The ground state's Fermi level lies about 1.0 eV above a gap of about 2.3 eV, with 4 electrons between them for every 28 atoms.", "The crystal comes out as a metal with its U, which suits insulators: a U favours moments, and an order of charges or orbitals that would open a gap can be missed."]}, "run_times": {"this_calculation": ["r²SCAN single point with force-theorem magnetic anisotropy, stopped by an error (28 atoms, 162 k-points, spin-polarised): 84 s on 16 vCPUs (AMD EPYC)."]}}